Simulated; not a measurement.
{"formula": "ThNiSn", "space_group": "F-43m", "property": "infrared spectrum", "method": {"name": "r²SCAN, from the harmonic vibrations at Γ and the Born charges", "program": "dft", "known_error": "In our tests of r²SCAN on 200 measured infrared and Raman lines of 41 crystals, half of the frequencies were within 1.6% and nine in ten within 7%, soft ones worst, but no intensity was compared with a measurement."}, "notes": ["By symmetry, the optical modes are 2T2, seen in both Raman and infrared spectra.", "The lines are at their harmonic, transverse frequencies. Stability away from Γ wasn't calculated. Intensities are areas, averaged over directions and for a mole of the formula as it's written. A relative one has the largest as 100. Only the main shares of the kinetic energy are given.", "The remaining notes are on the crystal's structure and ground state.", "The ground state's two gaps alone don't show whether spin–orbit coupling has inverted the bands.", "In an intermetallic compound, boride, carbide or silicide of a transition metal, the gap in r²SCAN can be too wide as well as too narrow.", "With spin–orbit coupling a gap in r²SCAN is usually too narrow, unless the bands are inverted, so it needn't be nearer the real one than the gap without."], "caution": "Some of these results are doubtful; see the notes after them.", "structure": {"cell": {"a": 6.561}, "sites": [["Th", "4a", 0, 0, 0], ["Ni", "4c", 0.25, 0.25, 0.25], ["Sn", "4b", 0.5, 0.5, 0.5]], "relaxed_in": "r²SCAN", "starting_structure": "a measured one from the Crystallography Open Database"}, "values": {"infrared_active_lines": 2, "strongest_line_cm-1": 142, "its_intensity_km_per_mol": 309, "total_intensity_km_per_mol": 435, "highest_polar_longitudinal_frequency_cm-1": 160, "lines": [{"frequency_cm-1": 142, "symmetry": "T2", "relative_intensity": 100, "raman_active": true, "kinetic_energy": "Ni 80%, Sn 18%"}, {"frequency_cm-1": 153, "symmetry": "T2", "relative_intensity": 41, "raman_active": true, "kinetic_energy": "Sn 53%, Th 41%"}]}, "ground_state": {"method": "r²SCAN", "program": "dft", "energy_above_hull_meV_per_atom": 0, "magnetic_order": "none"}, "notes_on_the_results": {"notes": ["The Born charges, as means over directions and each element's atoms, are 2.75 for Th, −2.61 for Ni and −0.13 for Sn. A flat surface's strongest phonon polariton, at which the permittivity is −1, lies at 160 cm⁻¹.", "Spin–orbit coupling more than halves the gap in r²SCAN, so these values, which leave it out, may be far off.", "The remaining notes are on the crystal's structure and ground state.", "Learned potentials relaxed some other structures of this formula and put them higher, and DFT didn't calculate them, so one may still be lower."]}, "run_times": {"this_property": ["r²SCAN DFPT Γ-point phonons, permittivity and Born charges with their ground state (3 atoms, 8×8×8 k-mesh, 12×12×12 k-mesh for the density and further k-points of its own for the field's response): 73 s on 4 vCPUs (Intel Xeon 6975P-C)."]}}